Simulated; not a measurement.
{"formula": "GeV4Se8", "space_group": "I-4m2", "property": "relaxed structure and formation energy", "method": {"name": "r²SCAN", "program": "dft", "known_error": "On magnetic metals in our tests, it missed measured formation enthalpies by 0.08 eV per atom and volumes by 2% on average. Its competing phases and elements may have used any of our builds. Put on one zero, their energies agreed within 0.13 meV per atom in nine of ten, but about one magnetic run in fifty ended in another state."}, "notes": ["A learned potential took the relaxation's first steps, and DFT finished it. No distortion of lower symmetry was looked for, except any that an order of spins or orbitals brings, so the crystal may be unstable against one.", "The hull is built from a list of measured and predicted phases of these elements, in the same method. Most of those were relaxed by a learned potential and then loosely by DFT, which in a few left the potential's cell as it was.", "In our tests the cohesive energies of 22 transition metals missed by 0.4 eV per atom on average, and a compound carries its elements' errors in proportion.", "The states at the Fermi level are averaged over about 0.1 eV.", "A label such as Se1 counts that element's sites, in the structure's order.", "The formation energy is relative to diamond Ge, bcc V and trigonal Se.", "Without a U, r²SCAN can turn an insulating sulfide or selenide with moments into a metal, as r²SCAN did GaV₄S₈ in our tests, though most such metals had no gap in HSE06 either.", "r²SCAN can give a metal moments that are too large, or that the real one lacks, and can choose the wrong order."], "values": {"formation_energy_eV_per_atom": -0.845, "energy_above_hull_meV_per_atom": 0, "cohesive_energy_eV_per_atom": 4.14, "band_gap_eV": 0.0, "states_at_fermi_level_per_eV_per_atom": 0.39, "unenhanced_sommerfeld_coefficient_mJ_per_K2_per_mol_of_atoms": 0.93, "density_g_per_cm3": 5.38, "volume_Å3_per_atom": 21.55, "magnetic_order": "ferromagnetic", "kind_of_order_is_decided_in_this_method": true, "net_moment_μB_per_formula_unit": 7.65, "dimensions_of_bonding": 3, "is_polar": false, "nearest_neighbours_Å": {"V–Se": 2.4, "Ge–Se": 2.45}, "neighbours": {"Ge": "4 Se at 2.45 Å [GeSe₄ tetrahedron]", "V": "6 Se at 2.40 to 2.71 Å and 2 V at 3.15 Å [VSe₆ octahedron, uneven bonds, angles 77 to 100°]", "Se1": "3 V (1 at 2.40 and 2 at 2.49 Å)", "Se2": "1 Ge at 2.45 Å and 3 V (2 at 2.65 and 1 at 2.71 Å)"}, "lowest_mixture_of_other_formulas": [{"formula": "V5Se8", "space_group": "C2/m", "share_of_atoms": 0.5, "formation_energy_eV_per_atom": -0.98, "structure_is_from": "the Materials Project"}, {"formula": "V3Se4", "space_group": "C2/m", "share_of_atoms": 0.269, "formation_energy_eV_per_atom": -1.047, "structure_is_from": "the Materials Project"}, {"formula": "GeSe2", "space_group": "P2_1/c", "share_of_atoms": 0.231, "formation_energy_eV_per_atom": -0.317, "structure_is_from": "the Materials Project"}], "energy_above_that_mixture_meV_per_atom": 0}, "measured": ["Measured on GeV4Se8 (cubic, F-43m): density 5.787 g/cm³ (calculated from X-ray cell)."], "structure": {"cell": {"a": 7.421, "c": 10.172}, "sites": [["Ge", "2a", 0, 0, 0], ["V", "8i", 0.2261, 0, 0.3982], ["Se", "8i", 0.244, 0, 0.6343], ["Se", "8i", 0.2742, 0, 0.1343]], "relaxed_in": "r²SCAN", "before_relaxation": {"source": "a calculated one from the Materials Project", "space_group": "F-43m", "cell": {"a": 10.382}, "sites": [["Ge", "4a", 0, 0, 0], ["V", "16e", 0.391, 0.391, 0.391], ["Se", "16e", 0.1371, 0.1371, 0.1371], ["Se", "16e", 0.6268, 0.6268, 0.6268]]}}, "notes_on_the_results": {"notes": ["The crystal's relaxation began in space group F-43m with 13 atoms in the primitive cell, and didn't keep that symmetry.", "Through its 4 Se, Ge shares corners with 12 V. Through its 6 Se, V shares edges with 6 V, and corners with 3 Ge.", "Another structure of this formula, one from the Materials Project in space group F-43m, lies 5 meV per atom above the crystal, which counts as a tie, and has nearly the same volume.", "The starting structure's symmetry leaves electrons in a partly filled degenerate level, so strains that split it were tried too, and led to this state."]}, "run_times": {"relaxation_and_ground_state": ["r²SCAN single point, 15 runs (13 atoms): from 14 s (6×6×6 k-mesh, light settings) to 53 s (5×5×5 k-mesh, spin-polarised) on 4 vCPUs (AMD EPYC), summing to 6.3 min.", "r²SCAN single point, 14 runs (spin-polarised): from 15 s (13 atoms, 192 k-points, light settings) to 49 s (26 atoms, 245 k-points) on 16 vCPUs, summing to 6.3 min.", "r²SCAN relaxation, 6 runs (spin-polarised): from 19 s (13 atoms, 75 k-points, 7 steps) to 60 s (26 atoms, 72 k-points, 8 steps) on 16 vCPUs (AMD EPYC), summing to 3.3 min.", "r²SCAN single point with band energies, 2 runs (13 atoms, 7×7×7 k-mesh, spin-polarised): 31 s (bands at 25 k-points) and 1.7 min (bands at 94 k-points) on 16 vCPUs (AMD EPYC).", "Together these used 3.6 vCPU-hours."]}}